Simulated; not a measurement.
{"subject": "A step of wet etching: the Sn–O bond of Sn(OH)₃–OSn(OH)₃, attacked in water by HF, with 4 further water molecules", "context": "The cluster is a free molecule that stands for one site of SnO₂, with no lattice to hold it. A metal starts with at most four neighbours here, fewer than it has in many solids, and so may react far more easily than its film. Its levels include its uptake of water, which is taken to be fast, so they aren't like for like with a nonmetal's. It can take up only the case's own few waters, which it shares with any second metal, so it may still have too few. The etchant is met in dilute HF. Clusters and etchants are crossed systematically, so this needn't be a workable etch, and one step's rate isn't a film's etch rate.", "cluster_smiles": "[OH][Sn]([OH])([OH])[O:2][Sn:1]([OH])([OH])[OH]", "etchant_smiles": "[FH:3]", "numbered_atoms": "1 is the centre, 2 leaves it, and 3 or an atom like it attacks. Protons on N, O, S and halogens are free to move, so the names are of the starting forms.", "total_charge": 0, "method": {"search": "A learned potential (OrbMol-v2), with a correction for the solvent that we fitted to DFT, searched at random for the complexes, intermediates and saddles, with protons passing directly or by way of the other molecules. It kept only paths on which the named etchant breaks the named bond, though a water may bind the centre too, and which leave the cluster's other bonds whole. So an attack by another of the molecules, on another bond or on a capping group may be faster. It also left out structures with a further bridge to a metal, which can be much lower. Most of that search ran on a quicker network that we taught to copy the potential, which then refined the lowest. A second search tried more of the waters on each metal, and other ways of sharing them and their protons, at the minima and saddles of the likelier paths, and a third did so again at those that then seemed to decide the barrier. DFT converged those that seemed clearly lower, and ωB97M-V chose among them. B3LYP-D4 binds each of a metal's ligands about 10 kJ/mol more weakly than ωB97M-V. That, and its liking for H₃O⁺, were then allowed for in choosing those forms, the paths and the side wells. All structures are closed shells, so no path by way of radicals, or of the solid's own electrons and holes, was searched.", "structures_and_vibrations": "B3LYP-D4 in PySCF, in a C-PCM continuum of water with SMD's radii (but at least 2 Å for metals), then converged the lowest candidates, followed each saddle downhill to both its ends by relaxations in short steps, and gave the vibrations, by differences of its forces. Its basis is def2-SVP on H to F, and def2-TZVP on heavier atoms without the main groups' f functions, with diffuse functions on N, chalcogens and halogens. Every structure, vibration and energy here is from DFT or beyond. ", "energies": "Final energies are single points by PySCF, in the def2-TZVPD basis with density fitting, in SMD's continuum of water at 25 °C, with SMD18's radii for Br and I and at least 2 Å for each metal. Elements past Kr have def2's scalar-relativistic core potentials, and there is no other relativity, no spin–orbit coupling and no counterpoise correction. The second continuum is C-PCM, with 1.2 times the van der Waals radii (1.32 Å for H, and at least 2.4 Å for metals) and no surface tensions. The values in a vacuum are on the same structures. There most ions with two or more negative charges don't bind their last electrons, which only the basis holds in. CCSD(T) is a composite estimate of its basis limit in a vacuum, with ωB97M-V's solvation energy added: Hartree–Fock in quadruple zeta, MP2's correlation extrapolated from triple and quadruple zeta (both by PySCF), and Psi4's DLPNO-CCSD(T) less its local MP2 in triple zeta, with its normal cut-offs, but for a tight one on pairs and looser ones on triples. The bases are jun-cc-pV(n+d)Z for H, B to F and Al to Cl, cc-pwCVnZ for the d block, and aug-cc-pwCVnZ less its highest diffuse shell for the heavier p block, with core potentials from Cu on. The d block's outer cores and the heavier p block's d shells are correlated, and other cores are frozen. On 14 small reactions of ours, the local approximation was 0.014 eV (0.6% of their mean size) from canonical CCSD(T) on average, and at most 0.04 eV (3%), and bound every complex a little too weakly.", "charges_and_bond_orders": "Charges, Wiberg's bond orders (both in intrinsic atomic orbitals) and frontier levels are ωB97M-V's in SMD. Atoms are numbered by their lines in that point's own structure, and angles are in degrees.", "free_energies": "A free energy adds to each method's energy the zero-point and thermal terms of a rigid rotor and harmonic oscillator, with Grimme's free-rotor entropy for soft modes, at 1 mol/L. Each state is the lowest arrangement that was found for it, with no symmetry number or entropy of conformers, so values are for one bond. Changes of conformer and of hydrogen bonds, the moves of protons away from an intermediate's centre or within the reactants' and products' complexes, and a metal's uptake of water are all taken to be fast.", "barriers_and_rates": "The barrier is the largest rise in free energy along the path, from the separate reactants, their complex, or any intermediate that is reached before that rise's top. B3LYP-D4, with estimated thermal terms, judges which minima off the path are so reached. But where such a minimum seemed deep enough to raise the barrier, and its way in lay within about 30 kJ/mol of that top, ωB97M-V at 25 °C settles it for all methods. Every method's barrier is along the path that is lowest by ωB97M-V, which needn't be its own lowest. Rates are Eyring's, with no tunnelling or recrossing. The continuum is that of pure water at 25 °C at every temperature, which is a rough stand-in for a hot or concentrated bath, and its own entropy is counted in the energy. Bringing molecules together costs a gas's entropy here, so a barrier from the separate reactants probably grows too fast with temperature, by roughly 15 kJ/mol in 100 K, and these rates give no reliable activation energy."}, "known_errors": "These calculations missed their check against measurements, in every method. On 31 measured rates of molecules in water, ωB97M-V's barriers are 13 kJ/mol (17%) off on average, which is over a hundredfold in rate. It orders 49 of 53 clearly different pairs of molecules' rates rightly, but its differences are about as far off as the measured ones are large. Against 19 etch rates of Si, Ge and their compounds, each taken as one site's barrier, it's 27 kJ/mol (30%) off, and orders only 16 of 21 clear pairs rightly, so it doesn't predict selectivities. Its 22 activation energies are 30 kJ/mol (51%) too low on average. No molecule tested an oxidation, fluoride's attack on Si, or any bond of Si or Ge but Si–O, and nothing tested HfO₂, ZrO₂, a low-k film or any III–V compound but AlN. For metals, ωB97M-V's barriers are 15 kJ/mol (29%) too low on average for eight exchanges on dissolved Al and Ga. Against nine etch rates of metals' oxides they are 44 (54%) too low, and order only 8 of 14 clear pairs rightly. In our own tests, three new searches in place of the one, with an earlier and less thorough way of following them up, moved 102 barriers by 4 kJ/mol (6%) on average, 13 of them by over 10, and by at most 26. Converging and vibrating the structures again in a triple-zeta basis on every atom moved 21 smaller cases' barriers by 1.2 kJ/mol (1.4%) on average, and by at most 4. The forces leave out the grid's response. Adding it, on a finer grid, moved 34 structures' free energies by 0.3 kJ/mol on average (0.4% of a typical barrier), and by at most 3.", "separate_reactants": {"about": "The zero of every level is the cluster alone at 1 mol/L, and the etchant together with its waters at 1 mol/L, each in the continuum. Its metal has taken up no more water there, so the other levels include any that it then binds.", "cluster": {"centre": "Sn6", "centre's_charge": 2.04, "centre's_neighbours": [{"atoms": "Sn6–O5", "group": "O(Sn), which leaves", "length_ang": 1.967, "bond_order": 0.71, "charge": -1.03, "hydrogen_bonds_accepted": 0}, {"atoms": "Sn6–O7", "group": "OH", "length_ang": 1.975, "bond_order": 0.72, "charge": -0.91, "hydrogen_bonds_accepted": 0, "angle_from_the_leaving_atom": 105}, {"atoms": "Sn6–O8", "group": "OH", "length_ang": 1.995, "bond_order": 0.66, "charge": -0.9, "hydrogen_bonds_accepted": 1, "angle_from_the_leaving_atom": 103}, {"atoms": "Sn6–O9", "group": "OH", "length_ang": 1.979, "bond_order": 0.71, "charge": -0.91, "hydrogen_bonds_accepted": 0, "angle_from_the_leaving_atom": 114}], "highest_filled_eV": -11.376, "lowest_empty_eV": -0.592}, "etchant_with_its_waters": {"molecules": "HF + 4 H₂O", "highest_filled_eV": -11.544, "imaginary_modes_counted_as_real_per_cm": ["13i"]}}, "mechanism": "binding first: the metal takes a new group, beside its waters or in place of one, and the bond breaks afterwards", "lowest_path_found": [{"point": "the reactants' complex", "molecules": "Sn₂H₁₅O₁₁⁺ + F⁻", "free_energy_at_25_C_kJ_per_mol": {"ωB97M-V": -104.9, "PBE0-D3(BJ)": -85.7, "r²SCAN-D4": -119.9, "LC-ωPBE-D3(BJ)": -102.4, "ωB97M-V in C-PCM": -109.3}, "energy_without_thermal_terms_by_ωB97M-V_kJ_per_mol": -187.7, "centre": "Sn6", "centre's_charge": 1.97, "centre's_neighbours": [{"atoms": "Sn6–O5", "group": "OH(Sn), which leaves", "length_ang": 2.127, "bond_order": 0.41, "charge": -0.85, "hydrogen_bonds_accepted": 0}, {"atoms": "Sn6–O7", "group": "OH", "length_ang": 2.014, "bond_order": 0.63, "charge": -0.95, "hydrogen_bonds_accepted": 0, "angle_from_the_leaving_atom": 175}, {"atoms": "Sn6–O8", "group": "OH", "length_ang": 2.053, "bond_order": 0.53, "charge": -0.88, "hydrogen_bonds_accepted": 1, "angle_from_the_leaving_atom": 84}, {"atoms": "Sn6–O9", "group": "OH", "length_ang": 2.016, "bond_order": 0.62, "charge": -0.95, "hydrogen_bonds_accepted": 0, "angle_from_the_leaving_atom": 92}, {"atoms": "Sn6–O12", "group": "OH₂", "length_ang": 2.184, "bond_order": 0.35, "charge": -0.74, "hydrogen_bonds_accepted": 0, "angle_from_the_leaving_atom": 88}, {"atoms": "Sn6–O14", "group": "OH₂", "length_ang": 2.197, "bond_order": 0.35, "charge": -0.74, "hydrogen_bonds_accepted": 0, "angle_from_the_leaving_atom": 83}]}, {"point": "saddle 1", "what": "Between the two ends of its descents, Sn6–F10 forms and H27 moves from F10 to O13.", "unstable_mode_per_cm": "48i", "that_mode_mostly_changes": ["Sn6–F10"], "free_energy_at_25_C_kJ_per_mol": {"ωB97M-V": -66.9, "PBE0-D3(BJ)": -50.1, "r²SCAN-D4": -78.2, "LC-ωPBE-D3(BJ)": -62.6, "ωB97M-V in C-PCM": -73.6}, "energy_without_thermal_terms_by_ωB97M-V_kJ_per_mol": -147.1, "centre": "Sn6", "centre's_charge": 1.98, "centre's_neighbours": [{"atoms": "Sn6–O5", "group": "OH(Sn), which leaves", "length_ang": 2.153, "bond_order": 0.39, "charge": -0.85, "hydrogen_bonds_accepted": 0}, {"atoms": "Sn6–O7", "group": "OH", "length_ang": 2.032, "bond_order": 0.57, "charge": -0.87, "hydrogen_bonds_accepted": 1, "angle_from_the_leaving_atom": 85}, {"atoms": "Sn6–O8", "group": "OH", "length_ang": 2.027, "bond_order": 0.62, "charge": -0.96, "hydrogen_bonds_accepted": 0, "angle_from_the_leaving_atom": 173}, {"atoms": "Sn6–O9", "group": "OH", "length_ang": 1.998, "bond_order": 0.66, "charge": -0.94, "hydrogen_bonds_accepted": 0, "angle_from_the_leaving_atom": 90}, {"atoms": "Sn6–F10", "group": "FH", "length_ang": 3.273, "bond_order": 0, "charge": -0.59, "hydrogen_bonds_accepted": 0, "angle_from_the_leaving_atom": 89}, {"atoms": "Sn6–O12", "group": "OH", "length_ang": 2.012, "bond_order": 0.61, "charge": -0.89, "hydrogen_bonds_accepted": 1, "angle_from_the_leaving_atom": 84}], "other_changing_bonds": [{"atoms": "F10–H27", "length_ang": 1.032, "bond_order": 0.53}, {"atoms": "O13–H27", "length_ang": 1.367, "bond_order": 0.29}]}, {"point": "intermediate 1", "what": "an intermediate with the bond whole, and a new group other than water on the metal", "molecules": "Sn₂H₁₃O₁₀F + H₂O", "free_energy_at_25_C_kJ_per_mol": {"ωB97M-V": -131.8, "PBE0-D3(BJ)": -109.6, "r²SCAN-D4": -144.3, "LC-ωPBE-D3(BJ)": -127.0, "ωB97M-V in C-PCM": -142.8}, "energy_without_thermal_terms_by_ωB97M-V_kJ_per_mol": -218.1, "centre": "Sn6", "centre's_charge": 1.99, "centre's_neighbours": [{"atoms": "Sn6–O5", "group": "OH(Sn), which leaves", "length_ang": 2.131, "bond_order": 0.4, "charge": -0.85, "hydrogen_bonds_accepted": 0}, {"atoms": "Sn6–O7", "group": "OH₂", "length_ang": 2.199, "bond_order": 0.33, "charge": -0.74, "hydrogen_bonds_accepted": 0, "angle_from_the_leaving_atom": 89}, {"atoms": "Sn6–O8", "group": "OH", "length_ang": 2.058, "bond_order": 0.52, "charge": -0.88, "hydrogen_bonds_accepted": 1, "angle_from_the_leaving_atom": 83}, {"atoms": "Sn6–O9", "group": "OH", "length_ang": 2.027, "bond_order": 0.61, "charge": -0.96, "hydrogen_bonds_accepted": 0, "angle_from_the_leaving_atom": 175}, {"atoms": "Sn6–F10", "group": "F", "length_ang": 2.018, "bond_order": 0.46, "charge": -0.69, "hydrogen_bonds_accepted": 0, "angle_from_the_leaving_atom": 89}, {"atoms": "Sn6–O12", "group": "OH", "length_ang": 2.045, "bond_order": 0.55, "charge": -0.91, "hydrogen_bonds_accepted": 1, "angle_from_the_leaving_atom": 83}]}, {"point": "saddle 2", "what": "Between the two ends of its descents, Sn6–O5 breaks.", "unstable_mode_per_cm": "76i", "that_mode_mostly_changes": ["O5–Sn6"], "free_energy_at_25_C_kJ_per_mol": {"ωB97M-V": -75.6, "PBE0-D3(BJ)": -54.8, "r²SCAN-D4": -86.7, "LC-ωPBE-D3(BJ)": -67.1, "ωB97M-V in C-PCM": -80.0}, "energy_without_thermal_terms_by_ωB97M-V_kJ_per_mol": -167.5, "centre": "Sn6", "centre's_charge": 2.0, "centre's_neighbours": [{"atoms": "Sn6–O5", "group": "OH(Sn), which leaves", "length_ang": 3.146, "bond_order": 0.05, "charge": -0.93, "hydrogen_bonds_accepted": 0}, {"atoms": "Sn6–O7", "group": "OH", "length_ang": 2.049, "bond_order": 0.53, "charge": -0.89, "hydrogen_bonds_accepted": 1, "angle_from_the_leaving_atom": 90}, {"atoms": "Sn6–O8", "group": "OH", "length_ang": 2.034, "bond_order": 0.57, "charge": -0.87, "hydrogen_bonds_accepted": 1, "angle_from_the_leaving_atom": 73}, {"atoms": "Sn6–O9", "group": "OH", "length_ang": 1.999, "bond_order": 0.66, "charge": -0.94, "hydrogen_bonds_accepted": 0, "angle_from_the_leaving_atom": 174}, {"atoms": "Sn6–F10", "group": "F", "length_ang": 2.027, "bond_order": 0.46, "charge": -0.68, "hydrogen_bonds_accepted": 0, "angle_from_the_leaving_atom": 81}, {"atoms": "Sn6–O12", "group": "OH", "length_ang": 2.028, "bond_order": 0.58, "charge": -0.89, "hydrogen_bonds_accepted": 2, "angle_from_the_leaving_atom": 62}]}, {"point": "the products' complex", "molecules": "SnH₈O₅F⁺ + SnH₇O₆⁻", "free_energy_at_25_C_kJ_per_mol": {"ωB97M-V": -110.7, "PBE0-D3(BJ)": -89.9, "r²SCAN-D4": -125.5, "LC-ωPBE-D3(BJ)": -108.8, "ωB97M-V in C-PCM": -120.7}, "energy_without_thermal_terms_by_ωB97M-V_kJ_per_mol": -176.3, "centre": "Sn6", "centre's_charge": 2.02, "centre's_neighbours": [{"atoms": "Sn6–O5", "group": "OH(Sn), which leaves", "length_ang": 4.068, "bond_order": 0, "charge": -0.86, "hydrogen_bonds_accepted": 1}, {"atoms": "Sn6–O1", "group": "OH₂", "length_ang": 2.128, "bond_order": 0.4, "charge": -0.75, "hydrogen_bonds_accepted": 0}, {"atoms": "Sn6–O8", "group": "OH₂", "length_ang": 2.153, "bond_order": 0.37, "charge": -0.75, "hydrogen_bonds_accepted": 0}, {"atoms": "Sn6–O9", "group": "OH", "length_ang": 2.014, "bond_order": 0.62, "charge": -0.96, "hydrogen_bonds_accepted": 0}, {"atoms": "Sn6–F10", "group": "F", "length_ang": 2.012, "bond_order": 0.46, "charge": -0.69, "hydrogen_bonds_accepted": 0}, {"atoms": "Sn6–O12", "group": "OH₂", "length_ang": 2.144, "bond_order": 0.39, "charge": -0.74, "hydrogen_bonds_accepted": 0}, {"atoms": "Sn6–O14", "group": "OH", "length_ang": 2.017, "bond_order": 0.62, "charge": -0.96, "hydrogen_bonds_accepted": 0}], "imaginary_modes_counted_as_real_per_cm": ["23i"]}], "barrier": {"at_25_C_kJ_per_mol": {"ωB97M-V": 56.2, "PBE0-D3(BJ)": 54.8, "r²SCAN-D4": 57.7, "LC-ωPBE-D3(BJ)": 59.9, "ωB97M-V in C-PCM": 62.8}, "range_over_the_methods_kJ_per_mol": 8.0, "that_range_as_percent_of_ωB97M-V's_barrier": 14, "by_ωB97M-V_it_runs": "from intermediate 1 to saddle 2", "its_parts_by_ωB97M-V_kJ_per_mol": {"energy_in_a_vacuum": 48.2, "the_continuum": 2.4, "zero_point_energy": 3.9, "thermal_enthalpy": -2.2, "minus_T_times_entropy": 3.9}, "the_same_rise_by_the_structures'_B3LYP-D4_kJ_per_mol": 57.8}, "rates": [{"celsius": 25, "barrier_by_ωB97M-V_kJ_per_mol": 56.2, "log10_of_the_rate_per_second_with_1_mol_per_L_of_etchant": {"ωB97M-V": 2.9, "PBE0-D3(BJ)": 3.2, "r²SCAN-D4": 2.7, "LC-ωPBE-D3(BJ)": 2.3, "ωB97M-V in C-PCM": 1.8}}, {"celsius": 80, "barrier_by_ωB97M-V_kJ_per_mol": 57.0, "log10_of_the_rate_per_second_with_1_mol_per_L_of_etchant": {"ωB97M-V": 4.4, "PBE0-D3(BJ)": 4.6, "r²SCAN-D4": 4.2, "LC-ωPBE-D3(BJ)": 3.9, "ωB97M-V in C-PCM": 3.5}}], "another_path": {"mechanism": "binding first: the metal takes a new group, beside its waters or in place of one, and the bond breaks afterwards", "points": ["the reactants' complex", "saddle 1", "intermediate 1", {"point": "saddle 3", "what": "Between the two ends of its descents, H15 moves from O14 to O5 and H23 moves from O13 to O14.", "unstable_mode_per_cm": "636i", "that_mode_mostly_changes": ["O5–H15", "O14–H15"], "free_energy_at_25_C_kJ_per_mol": {"ωB97M-V": -79.2, "PBE0-D3(BJ)": -62.5, "r²SCAN-D4": -100.4, "LC-ωPBE-D3(BJ)": -75.8, "ωB97M-V in C-PCM": -80.2}, "energy_without_thermal_terms_by_ωB97M-V_kJ_per_mol": -156.5, "note": "By ωB97M-V, with the thermal terms, it lies under a neighbouring minimum, and so is no barrier from that side.", "centre": "Sn6", "centre's_charge": 1.99, "centre's_neighbours": [{"atoms": "Sn6–O5", "group": "OH₂(Sn), which leaves", "length_ang": 2.24, "bond_order": 0.31, "charge": -0.74, "hydrogen_bonds_accepted": 0}, {"atoms": "Sn6–O7", "group": "OH₂", "length_ang": 2.192, "bond_order": 0.34, "charge": -0.74, "hydrogen_bonds_accepted": 0, "angle_from_the_leaving_atom": 86}, {"atoms": "Sn6–O8", "group": "OH", "length_ang": 2.048, "bond_order": 0.53, "charge": -0.87, "hydrogen_bonds_accepted": 1, "angle_from_the_leaving_atom": 80}, {"atoms": "Sn6–O9", "group": "OH", "length_ang": 2.022, "bond_order": 0.61, "charge": -0.96, "hydrogen_bonds_accepted": 0, "angle_from_the_leaving_atom": 171}, {"atoms": "Sn6–F10", "group": "F", "length_ang": 2.018, "bond_order": 0.46, "charge": -0.69, "hydrogen_bonds_accepted": 0, "angle_from_the_leaving_atom": 87}, {"atoms": "Sn6–O12", "group": "OH", "length_ang": 2.02, "bond_order": 0.61, "charge": -0.95, "hydrogen_bonds_accepted": 0, "angle_from_the_leaving_atom": 86}], "other_changing_bonds": [{"atoms": "Sn2–O5", "length_ang": 2.399, "bond_order": 0.23}, {"atoms": "O5–H15", "length_ang": 1.212, "bond_order": 0.42}, {"atoms": "O14–H15", "length_ang": 1.212, "bond_order": 0.41}, {"atoms": "O14–H23", "length_ang": 1.021, "bond_order": 0.66}]}, {"point": "intermediate 2", "what": "an intermediate with the bond whole, and a new group other than water on the metal", "molecules": "Sn₂H₁₃O₁₀F + H₂O", "free_energy_at_25_C_kJ_per_mol": {"ωB97M-V": -79.0, "PBE0-D3(BJ)": -59.2, "r²SCAN-D4": -92.6, "LC-ωPBE-D3(BJ)": -72.8, "ωB97M-V in C-PCM": -80.4}, "energy_without_thermal_terms_by_ωB97M-V_kJ_per_mol": -164.2, "centre": "Sn6", "centre's_charge": 2.0, "centre's_neighbours": [{"atoms": "Sn6–O5", "group": "OH₂(Sn), which leaves", "length_ang": 2.315, "bond_order": 0.26, "charge": -0.69, "hydrogen_bonds_accepted": 0}, {"atoms": "Sn6–O7", "group": "OH₂", "length_ang": 2.172, "bond_order": 0.35, "charge": -0.74, "hydrogen_bonds_accepted": 0, "angle_from_the_leaving_atom": 83}, {"atoms": "Sn6–O8", "group": "OH", "length_ang": 2.043, "bond_order": 0.54, "charge": -0.87, "hydrogen_bonds_accepted": 1, "angle_from_the_leaving_atom": 81}, {"atoms": "Sn6–O9", "group": "OH", "length_ang": 2.016, "bond_order": 0.62, "charge": -0.96, "hydrogen_bonds_accepted": 0, "angle_from_the_leaving_atom": 176}, {"atoms": "Sn6–F10", "group": "F", "length_ang": 2.016, "bond_order": 0.46, "charge": -0.68, "hydrogen_bonds_accepted": 0, "angle_from_the_leaving_atom": 86}, {"atoms": "Sn6–O12", "group": "OH", "length_ang": 2.013, "bond_order": 0.62, "charge": -0.95, "hydrogen_bonds_accepted": 0, "angle_from_the_leaving_atom": 84}]}, {"point": "saddle 4", "what": "Between the two ends of its descents, Sn6–O5 breaks.", "unstable_mode_per_cm": "57i", "that_mode_mostly_changes": ["O5–Sn6"], "free_energy_at_25_C_kJ_per_mol": {"ωB97M-V": -71.9, "PBE0-D3(BJ)": -53.1, "r²SCAN-D4": -83.4, "LC-ωPBE-D3(BJ)": -66.2, "ωB97M-V in C-PCM": -78.7}, "energy_without_thermal_terms_by_ωB97M-V_kJ_per_mol": -153.4, "centre": "Sn6", "centre's_charge": 2.02, "centre's_neighbours": [{"atoms": "Sn6–O5", "group": "OH₂(Sn), which leaves", "length_ang": 2.823, "bond_order": 0.08, "charge": -0.7, "hydrogen_bonds_accepted": 0}, {"atoms": "Sn6–O7", "group": "OH₂", "length_ang": 2.145, "bond_order": 0.39, "charge": -0.74, "hydrogen_bonds_accepted": 0, "angle_from_the_leaving_atom": 82}, {"atoms": "Sn6–O8", "group": "OH", "length_ang": 1.993, "bond_order": 0.67, "charge": -0.94, "hydrogen_bonds_accepted": 0, "angle_from_the_leaving_atom": 170}, {"atoms": "Sn6–O9", "group": "OH", "length_ang": 2.012, "bond_order": 0.6, "charge": -0.86, "hydrogen_bonds_accepted": 1, "angle_from_the_leaving_atom": 75}, {"atoms": "Sn6–F10", "group": "F", "length_ang": 2.012, "bond_order": 0.47, "charge": -0.67, "hydrogen_bonds_accepted": 0, "angle_from_the_leaving_atom": 90}, {"atoms": "Sn6–O12", "group": "OH", "length_ang": 2.011, "bond_order": 0.62, "charge": -0.92, "hydrogen_bonds_accepted": 1, "angle_from_the_leaving_atom": 65}]}, "the products' complex"], "barrier_at_25_C_kJ_per_mol": {"ωB97M-V": 59.9, "PBE0-D3(BJ)": 56.5, "r²SCAN-D4": 60.9, "LC-ωPBE-D3(BJ)": 60.8, "ωB97M-V in C-PCM": 64.1}}, "net_reaction": {"about": "That bond's reaction with the neutral reagent, between separate molecules in the continuum with no explicit water, each at 1 mol/L but for water, which is pure. Against eight measured equilibria, ωB97M-V's net reactions are 28 kJ/mol (109%) too favourable for the four in which HF replaces a borate's OH, and 6 (47%) off on average for the rest. Against the NBS tables (Wagman et al., J. Phys. Chem. Ref. Data 11, Suppl. 2, 1982), ωB97M-V in SMD hydrates a lone HF 14 kJ/mol (43%) too weakly, and a water 4 kJ/mol (16%) too strongly, which by itself makes the side with HF too high.", "smiles": "F + [OH][Sn]([OH])([OH])[O][Sn]([OH])([OH])[OH] >> [OH][Sn]([OH])([OH])[F] + [OH][Sn]([OH])([OH])[OH]", "free_energy_at_25_C_kJ_per_mol": {"ωB97M-V": -36.4, "PBE0-D3(BJ)": -34.4, "r²SCAN-D4": -37.4, "LC-ωPBE-D3(BJ)": -36.9, "CCSD(T)": -28.8, "ωB97M-V in C-PCM": -29.8}, "energy_without_thermal_terms_by_ωB97M-V_kJ_per_mol": -13.9}, "starts_in_the_search": 11190, "series": ["M(OH)₃–OM(OH)₃, in which what changes is the element M", "Sn(OH)₃ bound to a metal through O, in which what changes is the group that leaves", "Sn(OH)₃–OSn(OH)₃ with each etchant"], "structures_ang": {"the separate cluster": ["O -0.421 2.334 -2.634", "Sn 0.180 0.632 -1.827", "O -1.184 -0.805 -1.900", "O 1.748 0.266 -2.974", "O 0.705 0.895 0.064", "Sn 0.072 -0.106 1.635", "O -0.636 1.274 2.857", "O -1.339 -1.302 0.886", "O 1.493 -1.067 2.622", "H -1.204 2.687 -2.177", "H -1.347 -1.128 -0.982", "H 2.152 -0.593 -2.761", "H -0.697 0.946 3.771", "H -1.331 -2.187 1.290", "H 1.810 -1.846 2.132"], "the reactants' complex": ["O 1.915 -0.084 -2.741", "Sn 0.339 0.753 -1.797", "O -0.186 1.831 -3.418", "O 1.605 2.233 -0.831", "O 0.744 -0.448 -0.086", "Sn -0.398 -1.329 1.476", "O -1.452 -2.011 3.052", "O -1.437 -2.177 -0.077", "O 1.015 -2.732 1.792", "F 1.480 2.143 1.597", "O -1.162 1.653 -0.726", "O -1.774 0.360 1.322", "O -0.992 -0.928 -2.256", "O 0.677 0.121 2.729", "H 1.565 2.198 0.225", "H 0.363 1.594 -4.183", "H 2.540 2.162 -1.086", "H -2.263 -1.497 3.184", "H -2.369 -2.331 0.143", "H 1.680 -2.725 1.086", "H 1.669 -0.337 0.190", "H -1.919 1.880 -1.289", "H -1.576 0.945 0.477", "H 2.308 -0.791 -2.206", "H -1.761 0.952 2.092", "H -1.818 -0.676 -2.704", "H -1.253 -1.458 -1.407", "H 1.428 -0.271 3.205", "H 1.032 0.973 2.238"], "saddle 1": ["O -2.486 -0.834 -0.081", "Sn -0.923 -0.691 1.431", "O -2.207 -0.390 2.957", "O -0.848 -2.684 1.744", "O 0.402 -0.888 -0.217", "Sn 0.629 0.103 -2.114", "O -1.401 0.065 -2.193", "O 0.848 1.257 -3.766", "O 1.413 -1.562 -2.891", "F -1.164 2.579 -0.945", "O 0.859 -0.364 2.656", "O 1.887 1.290 -1.085", "O -0.896 1.335 1.089", "O 2.649 1.041 1.461", "H -2.824 -1.736 -0.212", "H -2.401 -1.224 3.414", "H -0.322 -3.123 1.058", "H -1.717 0.986 -2.224", "H 0.242 0.972 -4.468", "H 1.353 -2.301 -2.265", "H 1.258 -1.235 0.085", "H 1.588 0.197 2.197", "H 1.279 -1.188 2.958", "H -2.113 -0.510 -0.989", "H 2.280 1.977 -1.647", "H -1.388 1.804 1.781", "H -1.059 2.029 -0.078", "H 2.374 1.162 0.509", "H 2.689 1.934 1.835"], "intermediate 1": ["O -1.635 0.196 -2.943", "Sn 0.117 0.174 -1.940", "O 0.182 -2.018 -1.933", "O 1.186 0.396 -3.638", "O -0.949 -0.045 -0.110", "Sn -0.645 0.577 1.906", "O 1.526 0.379 1.617", "O -0.434 2.425 1.025", "O -0.194 1.164 3.794", "F -2.639 0.820 2.091", "O 0.072 2.303 -1.449", "O -0.736 -1.433 2.270", "O 1.845 0.043 -0.858", "O 0.449 -2.992 0.445", "H 1.390 -3.050 0.669", "H -0.595 -2.438 -2.339", "H 0.599 0.528 -4.399", "H 1.897 -0.386 2.089", "H 1.736 0.241 0.612", "H -1.004 1.374 4.285", "H -1.509 -0.838 -0.132", "H -0.129 2.439 -0.436", "H -0.594 2.808 -1.945", "H -2.387 0.216 -2.330", "H -0.575 -1.632 3.205", "H 2.554 0.573 -1.254", "H 0.151 3.003 1.538", "H 0.041 -2.411 1.151", "H 0.280 -2.416 -0.992"], "saddle 2": ["O 1.514 -0.555 -0.666", "Sn -0.145 0.129 -1.934", "O 0.335 2.137 -1.250", "O 1.295 0.158 -3.337", "O -1.449 0.018 -0.410", "Sn -0.228 0.880 2.358", "O 1.657 0.555 1.624", "O -0.323 2.543 1.192", "O 0.388 1.302 4.213", "F -2.194 1.122 2.788", "O -0.476 -2.075 -2.222", "O -0.563 -1.097 2.052", "O -1.550 0.700 -3.270", "O 0.393 -2.870 0.210", "H 0.038 -2.346 0.972", "H 1.252 2.429 -1.388", "H 0.920 0.443 -4.185", "H 2.168 1.380 1.586", "H 1.375 -1.492 -0.385", "H -0.363 1.524 4.787", "H -1.232 -0.684 0.230", "H -0.253 -2.575 -1.390", "H 0.061 -2.469 -2.932", "H 1.603 -0.050 0.225", "H -1.395 -1.372 2.470", "H -2.429 0.708 -2.861", "H 0.089 2.323 -0.267", "H 0.723 -3.708 0.566", "H -1.208 2.943 1.222"], "the products' complex": ["O 1.621 -0.151 1.512", "Sn 0.110 -0.011 -2.122", "O 0.260 1.747 -1.048", "O 1.593 0.341 -3.469", "O -1.415 -0.730 -0.926", "Sn -0.041 0.299 2.762", "O -0.001 -2.134 -3.053", "O -0.537 1.808 1.308", "O 1.232 1.516 3.738", "F 0.379 -1.369 3.806", "O 1.429 -0.939 -0.807", "O -1.150 -1.041 1.510", "O -1.320 0.601 -3.433", "O -1.691 0.806 3.806", "H -2.285 -0.378 -1.166", "H 1.128 2.170 -1.136", "H 2.446 0.056 -3.106", "H 0.258 -2.160 -3.990", "H 1.502 -0.498 0.493", "H -0.887 -2.532 -3.011", "H -1.252 -0.876 0.456", "H 1.394 -1.907 -0.842", "H -2.399 0.156 3.674", "H 2.323 0.520 1.523", "H -0.923 -1.976 1.644", "H -0.912 0.995 -4.220", "H -0.180 1.757 0.311", "H 0.802 1.908 4.515", "H -1.484 2.022 1.273"], "saddle 3": ["O 2.149 -0.861 -0.720", "Sn 0.526 -0.418 -1.896", "O 0.772 1.612 -1.128", "O 1.553 0.045 -3.574", "O -0.700 -0.672 0.150", "Sn -0.266 0.167 2.181", "O 1.851 -0.006 1.639", "O -0.400 1.894 1.089", "O 0.228 1.172 3.865", "F -2.258 0.132 2.505", "O 0.060 -2.374 -2.114", "O -0.028 -1.748 2.776", "O -1.260 0.237 -2.664", "O -2.863 -0.038 -0.708", "H -1.830 -0.369 -0.166", "H 1.706 1.864 -1.029", "H 2.490 -0.187 -3.477", "H 2.015 -0.369 0.682", "H 2.328 0.839 1.702", "H 0.417 0.554 4.590", "H -0.713 -1.641 0.254", "H -0.663 -2.485 -2.751", "H -2.421 0.189 -1.601", "H 2.331 -1.815 -0.727", "H -0.876 -2.109 3.080", "H -1.175 1.132 -3.030", "H -0.116 2.664 1.605", "H -3.170 0.798 -0.320", "H 0.315 1.792 -0.211"], "intermediate 2": ["O 2.142 -0.860 -0.761", "Sn 0.607 -0.311 -1.997", "O 0.855 1.647 -1.059", "O 1.680 0.241 -3.607", "O -0.674 -0.746 0.197", "Sn -0.204 0.154 2.277", "O 1.850 0.048 1.579", "O -0.259 1.887 1.197", "O 0.354 0.949 4.044", "F -2.199 0.197 2.566", "O 0.092 -2.238 -2.308", "O 0.003 -1.772 2.823", "O -1.186 0.402 -2.630", "O -2.983 -0.189 -0.763", "H -1.648 -0.547 -0.063", "H 1.787 1.889 -0.924", "H 2.610 -0.018 -3.506", "H 2.441 -0.425 2.188", "H 1.994 -0.357 0.634", "H 0.389 1.917 3.989", "H -0.619 -1.716 0.282", "H -0.687 -2.295 -2.884", "H -2.477 0.127 -1.562", "H 2.248 -1.825 -0.750", "H -0.804 -2.090 3.259", "H -1.134 1.358 -2.795", "H -1.172 2.203 1.093", "H -3.388 0.602 -0.375", "H 0.384 1.769 -0.142"], "saddle 4": ["O 2.065 -0.688 -0.756", "Sn 0.446 -0.260 -1.975", "O 0.675 1.764 -1.101", "O 1.552 0.311 -3.567", "O -0.750 -0.569 -0.091", "Sn 0.055 0.315 2.467", "O 2.001 0.154 1.579", "O 0.927 0.762 4.202", "O -0.065 1.994 1.364", "F -1.870 0.490 3.028", "O 0.113 -2.183 -2.519", "O -0.083 -1.680 2.263", "O -1.306 0.441 -2.753", "O -3.180 -0.065 -0.910", "H -1.741 -0.474 -0.246", "H 1.584 2.105 -1.155", "H 2.491 0.120 -3.415", "H 2.618 -0.383 2.104", "H 2.033 -0.222 0.581", "H -0.965 2.360 1.394", "H -0.596 -1.399 0.411", "H -0.414 -2.651 -1.853", "H -3.722 -0.833 -1.148", "H 2.248 -1.641 -0.757", "H -0.863 -2.017 2.733", "H -1.248 1.391 -2.937", "H 0.275 0.834 4.918", "H -2.661 0.160 -1.730", "H 0.384 1.865 -0.130"]}, "run_times": ["search by a learned potential (OrbMol-v2) plus a model of solvation (29 atoms): 888 s on 32 vCPUs (AMD EPYC).", "convergence of saddles, with the descents to their ends, by B3LYP-D4 in C-PCM water, in PySCF, 5 runs (29 atoms): 828 to 1,253 s each on 16 vCPUs (AMD EPYC, Intel Xeon).", "relaxation of the lowest candidates by B3LYP-D4 in C-PCM water, in PySCF, 5 runs (29 atoms): 128 to 847 s each on 16 vCPUs (AMD EPYC, Intel Xeon).", "search by a learned potential (OrbMol-v2) plus a model of solvation, 5 runs (14 to 29 atoms): 139 to 2,001 s each on 16 vCPUs (AMD EPYC, Intel Xeon).", "vibrations by B3LYP-D4 in C-PCM water, in PySCF, 8 runs (29 atoms): 769 to 1,512 s each on 32 vCPUs (AMD EPYC, Intel Xeon).", "def2-TZVPD single points in PySCF, in four functionals in SMD water, and in ωB97M-V also in C-PCM and a vacuum, 9 runs (29 atoms): 849 to 1,466 s each on 8 vCPUs (AMD EPYC, Intel Xeon).", "relaxation of the lowest candidates by B3LYP-D4 in C-PCM water, in PySCF (15 atoms): 288 s on 8 vCPUs (AMD EPYC).", "vibrations by B3LYP-D4 in C-PCM water, in PySCF (15 atoms): 254 s on 16 vCPUs (AMD EPYC).", "relaxation of the lowest candidates by B3LYP-D4 in C-PCM water, in PySCF, 5 runs (2 to 14 atoms): 12 to 144 s each on 4 vCPUs (AMD EPYC).", "vibrations by B3LYP-D4 in C-PCM water, in PySCF, 5 runs (2 to 14 atoms): 7 to 233 s each on 4 vCPUs (AMD EPYC, Intel Xeon).", "def2-TZVPD single points in PySCF, in four functionals in SMD water, and in ωB97M-V also in C-PCM and a vacuum, 6 runs (2 to 15 atoms): 11 to 378 s each on 4 vCPUs (AMD EPYC).", "search by a learned potential (OrbMol-v2) plus a model of solvation, 3 runs (2 to 9 atoms): 11 to 213 s each on 4 vCPUs (AMD EPYC)."]}